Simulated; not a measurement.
{"material": "amorphous Zr₀.₆Hf₀.₄O₁.₂₂N₀.₅₂ on GaN", "family": "amorphous insulators on GaN and silicon carbide", "design": {"channel": "GaN", "host": "Zr", "guest": "Hf", "share": 0.4, "nitrogen": 0.3}, "what": "one periodic stack of amorphous Zr₀.₆Hf₀.₄O₁.₂₂N₀.₅₂ and GaN(0001), with two interfaces", "formula": "Ga120Hf16Zr24H18N144O53", "method": "Quenched from the melt with the learned potential PET-MAD, and partly relaxed in r²SCAN with the channel's inner planes held. The barriers use this stack's line-up, HSE06 edges for the channel, and dielectric-dependent PBE0 edges for the vibrating glass. The channel is two mirrored halves, whose backs are capped with hydrogen and face each other across a gap.", "check_against_measurements": {"summary": "Barriers for holes were compared with 18 photoemission values from three groups, mostly of simple oxides on GaN. A change of insulator within one group's values was 0.63 eV off, against 1.03 eV for predicting no change, but among the metal oxides alone it was hardly better than predicting no change. Barriers for electrons failed the same check (1.6 eV off, no better than no change), and oxynitrides, the interface's own dipole and the other properties are unchecked.", "properties": {"barrier for holes": {"bar": "missed, with an error in a change of 0.63 eV, where 0.5 was allowed and predicting no change gives 1.03", "least_change_taken_as_resolved": "0.65 eV"}}, "failed": {"barrier for electrons": "an error in a change of 1.63 eV, against a bar of 0.50 and 1.60 for predicting no change"}}, "known_limit": "Against 12 measured cases on GaN and SiC, ten of this method's conduction edges were within about 0.8 eV, as often high as low. MgO's was about 3 eV too low, and that of an oxide of Al and Ti 1.5 eV too high. So a change in the barrier for electrons between insulators was no better than predicting none.", "caveats": ["By our own rule, a cell is partly crystallised if its cations' strongest Bragg peak is over half a perfect crystal's. Glassy ones have 0.15 to 0.4 of it, and some lie between.", "The hybrid's gaps of these glasses can miss those of real films by about 2 eV either way. Silica's is 9.9 eV against a measured 8.9 (Afanas'ev and Stesmans, 2000), and MgO's barriers on GaN are 2.3 eV for holes and 0.1 for electrons, against a measured 1.2 and 2.8 (Supardan and colleagues, 2019)."], "against_photoemission": "This very pair wasn't compared. In the check's ZrO₂ on GaN, the insulator's conduction edge over the channel's valence edge is 0.32 eV below one group's measured value, and the barrier for holes is 0.75 eV above one group's measured value. Nitrogen moves the valence edge, and this design may miss by another amount.", "quench_ps": 13.8, "partly_crystallised": false, "strongest_bragg_peak_of_the_cations": 0.332, "barriers_ev": {"electrons": 0.848, "holes": -0.058}, "r2scan_gap_at_one_k_point_ev": 2.078, "largest_force_left_ev_angstrom": 0.088, "structure_from_learned_potential": {"lattice_angstrom": [[9.567, 5.524, 0.0], [-9.567, 5.524, 0.0], [0.0, 0.0, 45.045]], "sites_fractional": [["Ga", 0.9992, 0.5005, 0.6217], ["Ga", 0.1697, 0.8325, 0.6253], ["Ga", 0.0023, 0.9957, 0.6233], ["Ga", 0.1617, 0.33, 0.6186], ["Ga", 0.3355, 0.6629, 0.6215], ["Ga", 0.3334, 0.1656, 0.6242], ["Ga", 0.4978, 0.4983, 0.6242], ["Ga", 0.6675, 0.836, 0.622], ["Ga", 0.4937, 0.9945, 0.6252], ["Ga", 0.6665, 0.332, 0.6217], ["Ga", 0.8288, 0.6655, 0.6225], ["Ga", 0.8293, 0.1651, 0.6216], ["N", 0.1685, 0.6666, 0.6092], ["N", 0.3315, 0.9983, 0.6093], ["N", 0.1674, 0.164, 0.6081], ["N", 0.3335, 0.4962, 0.6079], ["N", 0.4998, 0.8324, 0.6084], ["N", 0.4996, 0.3336, 0.6093], ["N", 0.6621, 0.6655, 0.6088], ["N", 0.836, 0.9999, 0.6086], ["N", 0.66, 0.1619, 0.6088], ["N", 0.8311, 0.4998, 0.6082], ["N", 0.001, 0.8288, 0.6091], ["N", 0.9947, 0.3328, 0.6072], ["Ga", 0.167, 0.6674, 0.5655], ["Ga", 0.3331, 0.9995, 0.5659], ["Ga", 0.1671, 0.1654, 0.565], ["Ga", 0.3344, 0.5001, 0.5647], ["Ga", 0.5003, 0.8339, 0.5652], ["Ga", 0.4995, 0.3333, 0.5656], ["Ga", 0.6658, 0.6663, 0.5653], ["Ga", 0.8342, 0.9999, 0.5651], ["Ga", 0.665, 0.1654, 0.5653], ["Ga", 0.8329, 0.5, 0.5649], ["Ga", 0.0008, 0.8328, 0.5656], ["Ga", 0.9988, 0.3334, 0.5643], ["N", 0.0, 0.5, 0.551], ["N", 0.1667, 0.8333, 0.551], ["N", 0.0, 0.0, 0.551], ["N", 0.1667, 0.3333, 0.551], ["N", 0.3333, 0.6667, 0.551], ["N", 0.3333, 0.1667, 0.551], ["N", 0.5, 0.5, 0.551], ["N", 0.6667, 0.8333, 0.551], ["N", 0.5, 0.0, 0.551], ["N", 0.6667, 0.3333, 0.551], ["N", 0.8333, 0.6667, 0.551], ["N", 0.8333, 0.1667, 0.551], ["Ga", 0.0, 0.5, 0.5076], ["Ga", 0.1667, 0.8333, 0.5076], ["Ga", 0.0, 0.0, 0.5076], ["Ga", 0.1667, 0.3333, 0.5076], ["Ga", 0.3333, 0.6667, 0.5076], ["Ga", 0.3333, 0.1667, 0.5076], ["Ga", 0.5, 0.5, 0.5076], ["Ga", 0.6667, 0.8333, 0.5076], ["Ga", 0.5, 0.0, 0.5076], ["Ga", 0.6667, 0.3333, 0.5076], ["Ga", 0.8333, 0.6667, 0.5076], ["Ga", 0.8333, 0.1667, 0.5076], ["N", 0.1667, 0.6667, 0.4933], ["N", 0.3333, 1.0, 0.4933], ["N", 0.1667, 0.1667, 0.4933], ["N", 0.3333, 0.5, 0.4933], ["N", 0.5, 0.8333, 0.4933], ["N", 0.5, 0.3333, 0.4933], ["N", 0.6667, 0.6667, 0.4933], ["N", 0.8333, 1.0, 0.4933], ["N", 0.6667, 0.1667, 0.4933], ["N", 0.8333, 0.5, 0.4933], ["N", 0.0, 0.8333, 0.4933], ["N", 1.0, 0.3333, 0.4933], ["Ga", 0.1667, 0.6667, 0.4499], ["Ga", 0.3333, 1.0, 0.4499], ["Ga", 0.1667, 0.1667, 0.4499], ["Ga", 0.3333, 0.5, 0.4499], ["Ga", 0.5, 0.8333, 0.4499], ["Ga", 0.5, 0.3333, 0.4499], ["Ga", 0.6667, 0.6667, 0.4499], ["Ga", 0.8333, 1.0, 0.4499], ["Ga", 0.6667, 0.1667, 0.4499], ["Ga", 0.8333, 0.5, 0.4499], ["Ga", 0.0, 0.8333, 0.4499], ["Ga", 1.0, 0.3333, 0.4499], ["N", 0.0, 0.5, 0.4357], ["N", 0.1667, 0.8333, 0.4357], ["N", 0.0, 0.0, 0.4357], ["N", 0.1667, 0.3333, 0.4357], ["N", 0.3333, 0.6667, 0.4357], ["N", 0.3333, 0.1667, 0.4357], ["N", 0.5, 0.5, 0.4357], ["N", 0.6667, 0.8333, 0.4357], ["N", 0.5, 0.0, 0.4357], ["N", 0.6667, 0.3333, 0.4357], ["N", 0.8333, 0.6667, 0.4357], ["N", 0.8333, 0.1667, 0.4357], ["Ga", 0.0, 0.5, 0.3922], ["Ga", 0.1667, 0.8333, 0.3922], ["Ga", 0.0, 0.0, 0.3922], ["Ga", 0.1667, 0.3333, 0.3922], ["Ga", 0.3333, 0.6667, 0.3922], ["Ga", 0.3333, 0.1667, 0.3922], ["Ga", 0.5, 0.5, 0.3922], ["Ga", 0.6667, 0.8333, 0.3922], ["Ga", 0.5, 0.0, 0.3922], ["Ga", 0.6667, 0.3333, 0.3922], ["Ga", 0.8333, 0.6667, 0.3922], ["Ga", 0.8333, 0.1667, 0.3922], ["N", 0.1667, 0.6667, 0.378], ["N", 0.3333, 1.0, 0.378], ["N", 0.1667, 0.1667, 0.378], ["N", 0.3333, 0.5, 0.378], ["N", 0.5, 0.8333, 0.378], ["N", 0.5, 0.3333, 0.378], ["N", 0.6667, 0.6667, 0.378], ["N", 0.8333, 1.0, 0.378], ["N", 0.6667, 0.1667, 0.378], ["N", 0.8333, 0.5, 0.378], ["N", 0.0, 0.8333, 0.378], ["N", 1.0, 0.3333, 0.378], ["H", 0.3333, 1.0, 0.3554], ["H", 0.1667, 0.1667, 0.3554], ["H", 0.3333, 0.5, 0.3554], ["H", 0.5, 0.8333, 0.3554], ["H", 0.6667, 0.6667, 0.3554], ["H", 0.6667, 0.1667, 0.3554], ["H", 0.8333, 0.5, 0.3554], ["H", 0.0, 0.8333, 0.3554], ["H", 1.0, 0.3333, 0.3554], ["Ga", 0.9994, 0.4939, 0.0], ["Ga", 0.1636, 0.8319, 0.0005], ["Ga", 1.0, 0.9971, 0.9986], ["Ga", 0.1683, 0.3292, 0.9983], ["Ga", 0.331, 0.6614, 0.0016], ["Ga", 0.3313, 0.1648, 0.0005], ["Ga", 0.5003, 0.4979, 0.0014], ["Ga", 0.6669, 0.8314, 0.0076], ["Ga", 0.4976, 0.9996, 0.0007], ["Ga", 0.6628, 0.3262, 0.0009], ["Ga", 0.8356, 0.6652, 0.0002], ["Ga", 0.8348, 0.1664, 0.9995], ["N", 0.1646, 0.6648, 0.0143], ["N", 0.3311, 0.996, 0.0149], ["N", 0.1629, 0.1621, 0.0141], ["N", 0.332, 0.4962, 0.0152], ["N", 0.499, 0.8317, 0.0141], ["N", 0.4995, 0.3309, 0.0146], ["N", 0.6702, 0.666, 0.0149], ["N", 0.834, 0.9996, 0.0139], ["N", 0.6671, 0.1622, 0.0147], ["N", 0.8314, 0.4963, 0.014], ["N", 0.9983, 0.8315, 0.0145], ["N", 0.0011, 0.329, 0.0144], ["Ga", 0.1658, 0.6664, 0.0576], ["Ga", 0.3326, 0.9995, 0.0578], ["Ga", 0.1662, 0.1666, 0.0572], ["Ga", 0.3323, 0.4986, 0.0579], ["Ga", 0.4983, 0.8333, 0.0585], ["Ga", 0.4998, 0.3325, 0.0578], ["Ga", 0.6674, 0.6649, 0.0587], ["Ga", 0.8359, 0.0023, 0.0581], ["Ga", 0.6673, 0.1664, 0.0578], ["Ga", 0.8334, 0.4994, 0.0574], ["Ga", 0.0001, 0.8335, 0.0576], ["Ga", 0.0009, 0.3331, 0.0574], ["N", 0.0, 0.5, 0.0719], ["N", 0.1667, 0.8333, 0.0719], ["N", 0.0, 0.0, 0.0719], ["N", 0.1667, 0.3333, 0.0719], ["N", 0.3333, 0.6667, 0.0719], ["N", 0.3333, 0.1667, 0.0719], ["N", 0.5, 0.5, 0.0719], ["N", 0.6667, 0.8333, 0.0719], ["N", 0.5, 0.0, 0.0719], ["N", 0.6667, 0.3333, 0.0719], ["N", 0.8333, 0.6667, 0.0719], ["N", 0.8333, 0.1667, 0.0719], ["Ga", 0.0, 0.5, 0.1153], ["Ga", 0.1667, 0.8333, 0.1153], ["Ga", 0.0, 0.0, 0.1153], ["Ga", 0.1667, 0.3333, 0.1153], ["Ga", 0.3333, 0.6667, 0.1153], ["Ga", 0.3333, 0.1667, 0.1153], ["Ga", 0.5, 0.5, 0.1153], ["Ga", 0.6667, 0.8333, 0.1153], ["Ga", 0.5, 0.0, 0.1153], ["Ga", 0.6667, 0.3333, 0.1153], ["Ga", 0.8333, 0.6667, 0.1153], ["Ga", 0.8333, 0.1667, 0.1153], ["N", 0.1667, 0.6667, 0.1295], ["N", 0.3333, 1.0, 0.1295], ["N", 0.1667, 0.1667, 0.1295], ["N", 0.3333, 0.5, 0.1295], ["N", 0.5, 0.8333, 0.1295], ["N", 0.5, 0.3333, 0.1295], ["N", 0.6667, 0.6667, 0.1295], ["N", 0.8333, 1.0, 0.1295], ["N", 0.6667, 0.1667, 0.1295], ["N", 0.8333, 0.5, 0.1295], ["N", 0.0, 0.8333, 0.1295], ["N", 1.0, 0.3333, 0.1295], ["Ga", 0.1667, 0.6667, 0.173], ["Ga", 0.3333, 1.0, 0.173], ["Ga", 0.1667, 0.1667, 0.173], ["Ga", 0.3333, 0.5, 0.173], ["Ga", 0.5, 0.8333, 0.173], ["Ga", 0.5, 0.3333, 0.173], ["Ga", 0.6667, 0.6667, 0.173], ["Ga", 0.8333, 1.0, 0.173], ["Ga", 0.6667, 0.1667, 0.173], ["Ga", 0.8333, 0.5, 0.173], ["Ga", 0.0, 0.8333, 0.173], ["Ga", 1.0, 0.3333, 0.173], ["N", 0.0, 0.5, 0.1872], ["N", 0.1667, 0.8333, 0.1872], ["N", 0.0, 0.0, 0.1872], ["N", 0.1667, 0.3333, 0.1872], ["N", 0.3333, 0.6667, 0.1872], ["N", 0.3333, 0.1667, 0.1872], ["N", 0.5, 0.5, 0.1872], ["N", 0.6667, 0.8333, 0.1872], ["N", 0.5, 0.0, 0.1872], ["N", 0.6667, 0.3333, 0.1872], ["N", 0.8333, 0.6667, 0.1872], ["N", 0.8333, 0.1667, 0.1872], ["Ga", 0.0, 0.5, 0.2306], ["Ga", 0.1667, 0.8333, 0.2306], ["Ga", 0.0, 0.0, 0.2306], ["Ga", 0.1667, 0.3333, 0.2306], ["Ga", 0.3333, 0.6667, 0.2306], ["Ga", 0.3333, 0.1667, 0.2306], ["Ga", 0.5, 0.5, 0.2306], ["Ga", 0.6667, 0.8333, 0.2306], ["Ga", 0.5, 0.0, 0.2306], ["Ga", 0.6667, 0.3333, 0.2306], ["Ga", 0.8333, 0.6667, 0.2306], ["Ga", 0.8333, 0.1667, 0.2306], ["N", 0.1667, 0.6667, 0.2448], ["N", 0.3333, 1.0, 0.2448], ["N", 0.1667, 0.1667, 0.2448], ["N", 0.3333, 0.5, 0.2448], ["N", 0.5, 0.8333, 0.2448], ["N", 0.5, 0.3333, 0.2448], ["N", 0.6667, 0.6667, 0.2448], ["N", 0.8333, 1.0, 0.2448], ["N", 0.6667, 0.1667, 0.2448], ["N", 0.8333, 0.5, 0.2448], ["N", 0.0, 0.8333, 0.2448], ["N", 1.0, 0.3333, 0.2448], ["H", 0.3333, 1.0, 0.2675], ["H", 0.1667, 0.1667, 0.2675], ["H", 0.3333, 0.5, 0.2675], ["H", 0.5, 0.8333, 0.2675], ["H", 0.6667, 0.6667, 0.2675], ["H", 0.6667, 0.1667, 0.2675], ["H", 0.8333, 0.5, 0.2675], ["H", 0.0, 0.8333, 0.2675], ["H", 1.0, 0.3333, 0.2675], ["O", 0.6729, 0.3386, 0.6647], ["N", 0.2692, 0.8828, 0.8491], ["Zr", 0.2907, 0.4512, 0.6886], ["O", 0.6529, 0.9861, 0.9022], ["Zr", 0.3261, 0.0139, 0.9328], ["O", 0.1701, 0.2299, 0.707], ["O", 0.1358, 0.3619, 0.7615], ["Hf", 0.4528, 0.6652, 0.818], ["O", 0.9796, 0.5083, 0.6629], ["O", 0.5622, 0.4285, 0.8517], ["Zr", 0.9601, 0.8338, 0.929], ["N", 0.378, 0.6572, 0.7747], ["O", 0.8363, 0.1645, 0.9578], ["O", 0.6755, 0.1738, 0.7139], ["Zr", 0.94, 0.4657, 0.8757], ["O", 0.7824, 0.3315, 0.85], ["O", 0.4451, 0.04, 0.7666], ["O", 0.5233, 0.8935, 0.8054], ["N", 0.0282, 0.0864, 0.7653], ["Hf", 0.2291, 0.2393, 0.7502], ["Hf", 0.4607, 0.8587, 0.7594], ["O", 0.6462, 0.2203, 0.8016], ["N", 0.792, 0.7857, 0.9027], ["Zr", 0.6607, 0.1317, 0.932], ["Zr", 0.1931, 0.5713, 0.7559], ["O", 0.0586, 0.5272, 0.8377], ["Hf", 0.6434, 0.5812, 0.8846], ["O", 0.8264, 0.0187, 0.8413], ["O", 0.2581, 0.818, 0.7928], ["Zr", 0.9885, 0.1501, 0.683], ["O", 0.513, 0.7845, 0.8607], ["O", 0.846, 0.6573, 0.9584], ["O", 0.2189, 0.0264, 0.7971], ["N", 0.7347, 0.4988, 0.7802], ["Zr", 0.5561, 0.5003, 0.7585], ["N", 0.9952, 0.4833, 0.9581], ["O", 0.1537, 0.8294, 0.9586], ["Hf", 0.8425, 0.3405, 0.6881], ["O", 0.7122, 0.0577, 0.7676], ["N", 0.3001, 0.4733, 0.8326], ["Zr", 0.6641, 0.682, 0.6869], ["O", 0.2303, 0.5637, 0.7119], ["N", 0.3503, 0.1675, 0.6668], ["N", 0.3938, 0.1688, 0.8429], ["Zr", 0.3526, 0.5052, 0.9379], ["O", 0.3913, 0.4288, 0.7268], ["Hf", 0.8204, 0.4797, 0.9386], ["N", 0.1765, 0.3341, 0.9564], ["O", 0.3364, 0.6377, 0.6625], ["Zr", 0.629, 0.2226, 0.755], ["N", 0.8231, 0.1684, 0.6638], ["Zr", 0.5806, 0.2554, 0.8665], ["Zr", 0.8474, 0.4115, 0.8062], ["Hf", 0.3868, 0.3468, 0.8246], ["O", 0.3272, 0.1462, 0.9609], ["O", 0.0154, 0.3259, 0.8787], ["O", 0.8398, 0.3367, 0.761], ["Zr", 0.0181, 0.3318, 0.9334], ["O", 0.9206, 0.2548, 0.8069], ["N", 0.4979, 0.1244, 0.9029], ["Hf", 0.7133, 0.0721, 0.8139], ["O", 0.5084, 0.5249, 0.9621], ["N", 0.3179, 0.8334, 0.9125], ["O", 0.5233, 0.8395, 0.7176], ["Zr", 0.4419, 0.9093, 0.8784], ["N", 0.1778, 0.8284, 0.6697], ["O", 0.9685, 0.2997, 0.7134], ["N", 0.2682, 0.792, 0.7354], ["N", 0.0252, 0.0036, 0.6652], ["Hf", 0.1747, 0.6712, 0.9349], ["O", 0.1804, 0.5126, 0.9138], ["Hf", 0.0206, 0.0013, 0.8069], ["O", 0.848, 0.0198, 0.7183], ["Zr", 0.9767, 0.6832, 0.6859], ["O", 0.2636, 0.0835, 0.7316], ["O", 0.463, 0.5246, 0.9011], ["O", 0.0207, 0.8714, 0.8413], ["O", 0.8282, 0.3185, 0.9123], ["O", 0.3277, 0.6586, 0.9606], ["Hf", 0.1849, 0.013, 0.6887], ["O", 0.3873, 0.3106, 0.7805], ["Hf", 0.766, 0.6731, 0.8106], ["O", 0.6889, 0.7112, 0.8483], ["Hf", 0.1978, 0.025, 0.861], ["N", 0.4791, 0.953, 0.6666], ["O", 0.1395, 0.331, 0.6594], ["Zr", 0.921, 0.2043, 0.7534], ["N", 0.5537, 0.5724, 0.8005], ["Zr", 0.7229, 0.8872, 0.8746], ["O", 0.4995, 0.0141, 0.9597], ["O", 0.0264, 0.5728, 0.7803], ["Hf", 0.4004, 0.0174, 0.8142], ["Hf", 0.3283, 0.7799, 0.6905], ["O", 0.5715, 0.0702, 0.8463], ["O", 0.9926, 0.6268, 0.9081], ["Zr", 0.1888, 0.9048, 0.7573], ["Zr", 0.5095, 0.3247, 0.6873], ["O", 0.9667, 0.9597, 0.9588], ["O", 0.891, 0.518, 0.7152], ["N", 0.0127, 0.8232, 0.7238], ["N", 0.494, 0.4954, 0.6692], ["Zr", 0.093, 0.3282, 0.8386], ["O", 0.7174, 0.457, 0.8977], ["N", 0.9821, 0.7902, 0.7831], ["O", 0.6731, 0.3132, 0.9598], ["N", 0.8124, 0.6695, 0.6649], ["Zr", 0.0931, 0.7373, 0.8216], ["Zr", 0.8736, 0.8818, 0.7462], ["O", 0.8044, 0.8639, 0.7923], ["O", 0.1508, 0.9822, 0.9048], ["O", 0.6762, 0.8456, 0.6646], ["O", 0.5661, 0.3366, 0.7315], ["Zr", 0.6502, 0.0008, 0.6888], ["Hf", 0.8985, 0.6173, 0.7533], ["N", 0.7113, 0.6751, 0.733], ["O", 0.8753, 0.5918, 0.8328], ["N", 0.1453, 0.1716, 0.8371]]}, "structure_after_r2scan": {"lattice_angstrom": [[9.567, 5.524, 0.0], [-9.567, 5.524, 0.0], [0.0, 0.0, 45.045]], "sites_fractional": [["Ga", 0.0012, 0.5036, 0.6215], ["Ga", 0.1724, 0.8356, 0.6252], ["Ga", 0.0049, 0.9995, 0.6235], ["Ga", 0.1641, 0.3335, 0.6185], ["Ga", 0.3372, 0.666, 0.6214], ["Ga", 0.3362, 0.1692, 0.624], ["Ga", 0.5001, 0.5013, 0.6241], ["Ga", 0.6695, 0.8398, 0.6218], ["Ga", 0.496, 0.9975, 0.6253], ["Ga", 0.6683, 0.3352, 0.6223], ["Ga", 0.8311, 0.6685, 0.6223], ["Ga", 0.8318, 0.169, 0.6219], ["N", 0.1704, 0.6693, 0.6089], ["N", 0.3337, 0.0013, 0.6092], ["N", 0.1698, 0.1677, 0.6079], ["N", 0.3356, 0.4994, 0.6077], ["N", 0.5016, 0.8353, 0.6083], ["N", 0.5025, 0.3369, 0.6091], ["N", 0.6643, 0.6692, 0.6087], ["N", 0.8383, 0.0034, 0.6085], ["N", 0.6621, 0.1653, 0.609], ["N", 0.8326, 0.5021, 0.6081], ["N", 0.0035, 0.8323, 0.6091], ["N", 0.997, 0.3361, 0.6071], ["Ga", 0.1672, 0.6678, 0.5655], ["Ga", 0.3335, 0.9999, 0.566], ["Ga", 0.1674, 0.1658, 0.5651], ["Ga", 0.3347, 0.5004, 0.5647], ["Ga", 0.5005, 0.8343, 0.5653], ["Ga", 0.5, 0.3337, 0.5657], ["Ga", 0.666, 0.6667, 0.5654], ["Ga", 0.8346, 0.0005, 0.5653], ["Ga", 0.6651, 0.1659, 0.5656], ["Ga", 0.8329, 0.5002, 0.5651], ["Ga", 0.0012, 0.8334, 0.5658], ["Ga", 0.9989, 0.3337, 0.5644], ["N", 0.0, 0.5, 0.551], ["N", 0.1667, 0.8333, 0.551], ["N", 0.0, 0.0, 0.551], ["N", 0.1667, 0.3333, 0.551], ["N", 0.3333, 0.6667, 0.551], ["N", 0.3333, 0.1667, 0.551], ["N", 0.5, 0.5, 0.551], ["N", 0.6667, 0.8333, 0.551], ["N", 0.5, 0.0, 0.551], ["N", 0.6667, 0.3333, 0.551], ["N", 0.8333, 0.6667, 0.551], ["N", 0.8333, 0.1667, 0.551], ["Ga", 0.0, 0.5, 0.5076], ["Ga", 0.1667, 0.8333, 0.5076], ["Ga", 0.0, 0.0, 0.5076], ["Ga", 0.1667, 0.3333, 0.5076], ["Ga", 0.3333, 0.6667, 0.5076], ["Ga", 0.3333, 0.1667, 0.5076], ["Ga", 0.5, 0.5, 0.5076], ["Ga", 0.6667, 0.8333, 0.5076], ["Ga", 0.5, 0.0, 0.5076], ["Ga", 0.6667, 0.3333, 0.5076], ["Ga", 0.8333, 0.6667, 0.5076], ["Ga", 0.8333, 0.1667, 0.5076], ["N", 0.1667, 0.6667, 0.4933], ["N", 0.3333, 1.0, 0.4933], ["N", 0.1667, 0.1667, 0.4933], ["N", 0.3333, 0.5, 0.4933], ["N", 0.5, 0.8333, 0.4933], ["N", 0.5, 0.3333, 0.4933], ["N", 0.6667, 0.6667, 0.4933], ["N", 0.8333, 1.0, 0.4933], ["N", 0.6667, 0.1667, 0.4933], ["N", 0.8333, 0.5, 0.4933], ["N", 0.0, 0.8333, 0.4933], ["N", 1.0, 0.3333, 0.4933], ["Ga", 0.1667, 0.6667, 0.4499], ["Ga", 0.3333, 1.0, 0.4499], ["Ga", 0.1667, 0.1667, 0.4499], ["Ga", 0.3333, 0.5, 0.4499], ["Ga", 0.5, 0.8333, 0.4499], ["Ga", 0.5, 0.3333, 0.4499], ["Ga", 0.6667, 0.6667, 0.4499], ["Ga", 0.8333, 1.0, 0.4499], ["Ga", 0.6667, 0.1667, 0.4499], ["Ga", 0.8333, 0.5, 0.4499], ["Ga", 0.0, 0.8333, 0.4499], ["Ga", 1.0, 0.3333, 0.4499], ["N", 0.0, 0.5, 0.4357], ["N", 0.1667, 0.8333, 0.4357], ["N", 0.0, 0.0, 0.4357], ["N", 0.1667, 0.3333, 0.4357], ["N", 0.3333, 0.6667, 0.4357], ["N", 0.3333, 0.1667, 0.4357], ["N", 0.5, 0.5, 0.4357], ["N", 0.6667, 0.8333, 0.4357], ["N", 0.5, 0.0, 0.4357], ["N", 0.6667, 0.3333, 0.4357], ["N", 0.8333, 0.6667, 0.4357], ["N", 0.8333, 0.1667, 0.4357], ["Ga", 0.0, 0.5, 0.3922], ["Ga", 0.1667, 0.8333, 0.3922], ["Ga", 0.0, 0.0, 0.3922], ["Ga", 0.1667, 0.3333, 0.3922], ["Ga", 0.3333, 0.6667, 0.3922], ["Ga", 0.3333, 0.1667, 0.3922], ["Ga", 0.5, 0.5, 0.3922], ["Ga", 0.6667, 0.8333, 0.3922], ["Ga", 0.5, 0.0, 0.3922], ["Ga", 0.6667, 0.3333, 0.3922], ["Ga", 0.8333, 0.6667, 0.3922], ["Ga", 0.8333, 0.1667, 0.3922], ["N", 0.1667, 0.6667, 0.378], ["N", 0.3333, 1.0, 0.378], ["N", 0.1667, 0.1667, 0.378], ["N", 0.3333, 0.5, 0.378], ["N", 0.5, 0.8333, 0.378], ["N", 0.5, 0.3333, 0.378], ["N", 0.6667, 0.6667, 0.378], ["N", 0.8333, 1.0, 0.378], ["N", 0.6667, 0.1667, 0.378], ["N", 0.8333, 0.5, 0.378], ["N", 0.0, 0.8333, 0.378], ["N", 1.0, 0.3333, 0.378], ["H", 0.3333, 1.0, 0.3554], ["H", 0.1667, 0.1667, 0.3554], ["H", 0.3333, 0.5, 0.3554], ["H", 0.5, 0.8333, 0.3554], ["H", 0.6667, 0.6667, 0.3554], ["H", 0.6667, 0.1667, 0.3554], ["H", 0.8333, 0.5, 0.3554], ["H", 0.0, 0.8333, 0.3554], ["H", 1.0, 0.3333, 0.3554], ["Ga", 0.9986, 0.4956, 0.9997], ["Ga", 0.1641, 0.834, 0.0006], ["Ga", 0.9996, 0.9982, 0.9983], ["Ga", 0.1688, 0.3309, 0.9979], ["Ga", 0.3304, 0.6628, 0.0009], ["Ga", 0.3313, 0.1663, 0.0001], ["Ga", 0.4994, 0.4993, 0.0007], ["Ga", 0.6669, 0.8325, 0.0067], ["Ga", 0.4977, 0.0016, 0.0003], ["Ga", 0.6634, 0.3285, 0.0009], ["Ga", 0.836, 0.6671, 0.0001], ["Ga", 0.8339, 0.1673, 0.9997], ["N", 0.1652, 0.6666, 0.0142], ["N", 0.3316, 0.9982, 0.0148], ["N", 0.163, 0.1635, 0.0139], ["N", 0.3323, 0.4984, 0.015], ["N", 0.4989, 0.8329, 0.0138], ["N", 0.4995, 0.3329, 0.0144], ["N", 0.6694, 0.6668, 0.0145], ["N", 0.8337, 0.0004, 0.014], ["N", 0.6668, 0.1639, 0.0148], ["N", 0.8312, 0.4983, 0.0143], ["N", 0.9985, 0.8333, 0.0146], ["N", 0.0012, 0.3303, 0.0143], ["Ga", 0.1658, 0.6666, 0.0574], ["Ga", 0.3327, 0.9998, 0.0577], ["Ga", 0.1661, 0.1668, 0.057], ["Ga", 0.3322, 0.4988, 0.0576], ["Ga", 0.4982, 0.8334, 0.0582], ["Ga", 0.4997, 0.3328, 0.0576], ["Ga", 0.6672, 0.665, 0.0584], ["Ga", 0.8357, 0.0022, 0.058], ["Ga", 0.6671, 0.1666, 0.0577], ["Ga", 0.8334, 0.4997, 0.0574], ["Ga", 0.0001, 0.8337, 0.0576], ["Ga", 0.001, 0.3333, 0.0572], ["N", 0.0, 0.5, 0.0719], ["N", 0.1667, 0.8333, 0.0719], ["N", 0.0, 0.0, 0.0719], ["N", 0.1667, 0.3333, 0.0719], ["N", 0.3333, 0.6667, 0.0719], ["N", 0.3333, 0.1667, 0.0719], ["N", 0.5, 0.5, 0.0719], ["N", 0.6667, 0.8333, 0.0719], ["N", 0.5, 0.0, 0.0719], ["N", 0.6667, 0.3333, 0.0719], ["N", 0.8333, 0.6667, 0.0719], ["N", 0.8333, 0.1667, 0.0719], ["Ga", 0.0, 0.5, 0.1153], ["Ga", 0.1667, 0.8333, 0.1153], ["Ga", 0.0, 0.0, 0.1153], ["Ga", 0.1667, 0.3333, 0.1153], ["Ga", 0.3333, 0.6667, 0.1153], ["Ga", 0.3333, 0.1667, 0.1153], ["Ga", 0.5, 0.5, 0.1153], ["Ga", 0.6667, 0.8333, 0.1153], ["Ga", 0.5, 0.0, 0.1153], ["Ga", 0.6667, 0.3333, 0.1153], ["Ga", 0.8333, 0.6667, 0.1153], ["Ga", 0.8333, 0.1667, 0.1153], ["N", 0.1667, 0.6667, 0.1295], ["N", 0.3333, 1.0, 0.1295], ["N", 0.1667, 0.1667, 0.1295], ["N", 0.3333, 0.5, 0.1295], ["N", 0.5, 0.8333, 0.1295], ["N", 0.5, 0.3333, 0.1295], ["N", 0.6667, 0.6667, 0.1295], ["N", 0.8333, 1.0, 0.1295], ["N", 0.6667, 0.1667, 0.1295], ["N", 0.8333, 0.5, 0.1295], ["N", 0.0, 0.8333, 0.1295], ["N", 1.0, 0.3333, 0.1295], ["Ga", 0.1667, 0.6667, 0.173], ["Ga", 0.3333, 1.0, 0.173], ["Ga", 0.1667, 0.1667, 0.173], ["Ga", 0.3333, 0.5, 0.173], ["Ga", 0.5, 0.8333, 0.173], ["Ga", 0.5, 0.3333, 0.173], ["Ga", 0.6667, 0.6667, 0.173], ["Ga", 0.8333, 1.0, 0.173], ["Ga", 0.6667, 0.1667, 0.173], ["Ga", 0.8333, 0.5, 0.173], ["Ga", 0.0, 0.8333, 0.173], ["Ga", 1.0, 0.3333, 0.173], ["N", 0.0, 0.5, 0.1872], ["N", 0.1667, 0.8333, 0.1872], ["N", 0.0, 0.0, 0.1872], ["N", 0.1667, 0.3333, 0.1872], ["N", 0.3333, 0.6667, 0.1872], ["N", 0.3333, 0.1667, 0.1872], ["N", 0.5, 0.5, 0.1872], ["N", 0.6667, 0.8333, 0.1872], ["N", 0.5, 0.0, 0.1872], ["N", 0.6667, 0.3333, 0.1872], ["N", 0.8333, 0.6667, 0.1872], ["N", 0.8333, 0.1667, 0.1872], ["Ga", 0.0, 0.5, 0.2306], ["Ga", 0.1667, 0.8333, 0.2306], ["Ga", 0.0, 0.0, 0.2306], ["Ga", 0.1667, 0.3333, 0.2306], ["Ga", 0.3333, 0.6667, 0.2306], ["Ga", 0.3333, 0.1667, 0.2306], ["Ga", 0.5, 0.5, 0.2306], ["Ga", 0.6667, 0.8333, 0.2306], ["Ga", 0.5, 0.0, 0.2306], ["Ga", 0.6667, 0.3333, 0.2306], ["Ga", 0.8333, 0.6667, 0.2306], ["Ga", 0.8333, 0.1667, 0.2306], ["N", 0.1667, 0.6667, 0.2448], ["N", 0.3333, 1.0, 0.2448], ["N", 0.1667, 0.1667, 0.2448], ["N", 0.3333, 0.5, 0.2448], ["N", 0.5, 0.8333, 0.2448], ["N", 0.5, 0.3333, 0.2448], ["N", 0.6667, 0.6667, 0.2448], ["N", 0.8333, 1.0, 0.2448], ["N", 0.6667, 0.1667, 0.2448], ["N", 0.8333, 0.5, 0.2448], ["N", 0.0, 0.8333, 0.2448], ["N", 1.0, 0.3333, 0.2448], ["H", 0.3333, 1.0, 0.2675], ["H", 0.1667, 0.1667, 0.2675], ["H", 0.3333, 0.5, 0.2675], ["H", 0.5, 0.8333, 0.2675], ["H", 0.6667, 0.6667, 0.2675], ["H", 0.6667, 0.1667, 0.2675], ["H", 0.8333, 0.5, 0.2675], ["H", 0.0, 0.8333, 0.2675], ["H", 1.0, 0.3333, 0.2675], ["O", 0.6743, 0.3452, 0.6649], ["N", 0.2823, 0.8997, 0.8487], ["Zr", 0.2966, 0.4589, 0.6881], ["O", 0.6572, 0.9942, 0.9032], ["Zr", 0.3248, 0.0182, 0.9323], ["O", 0.1766, 0.2443, 0.7071], ["O", 0.1487, 0.3737, 0.7617], ["Hf", 0.4672, 0.6775, 0.818], ["O", 0.9823, 0.5154, 0.6624], ["O", 0.5817, 0.4443, 0.8504], ["Zr", 0.9598, 0.8371, 0.9285], ["N", 0.3959, 0.6733, 0.7744], ["O", 0.835, 0.1671, 0.9583], ["O", 0.6852, 0.1857, 0.7145], ["Zr", 0.974, 0.4732, 0.878], ["O", 0.8012, 0.355, 0.8525], ["O", 0.4585, 0.0575, 0.7662], ["O", 0.5357, 0.9116, 0.8057], ["N", 0.0396, 0.099, 0.7645], ["Hf", 0.2406, 0.2514, 0.7498], ["Hf", 0.4726, 0.8753, 0.76], ["O", 0.6602, 0.2374, 0.8029], ["N", 0.7917, 0.7887, 0.9029], ["Zr", 0.6588, 0.1372, 0.9319], ["Zr", 0.2099, 0.5831, 0.7566], ["O", 0.0735, 0.5398, 0.839], ["Hf", 0.6391, 0.5866, 0.8845], ["O", 0.832, 0.0278, 0.8417], ["O", 0.2741, 0.8348, 0.7927], ["Zr", 0.9952, 0.1601, 0.6834], ["O", 0.519, 0.796, 0.861], ["O", 0.8456, 0.6608, 0.9586], ["O", 0.2339, 0.0414, 0.7962], ["N", 0.7489, 0.514, 0.7797], ["Zr", 0.5697, 0.5154, 0.7574], ["N", 0.9931, 0.4858, 0.9583], ["O", 0.1548, 0.8338, 0.959], ["Hf", 0.8477, 0.3511, 0.6885], ["O", 0.725, 0.0774, 0.7682], ["N", 0.3135, 0.4846, 0.8314], ["Zr", 0.6677, 0.6903, 0.6859], ["O", 0.2463, 0.5759, 0.7127], ["N", 0.355, 0.1742, 0.6661], ["N", 0.4075, 0.1851, 0.8431], ["Zr", 0.3511, 0.5103, 0.9368], ["O", 0.4059, 0.436, 0.7249], ["Hf", 0.8164, 0.4839, 0.938], ["N", 0.1778, 0.3405, 0.956], ["O", 0.3405, 0.646, 0.6622], ["Zr", 0.645, 0.2418, 0.7559], ["N", 0.83, 0.1785, 0.6639], ["Zr", 0.5939, 0.2701, 0.8674], ["Zr", 0.8613, 0.426, 0.8084], ["Hf", 0.4056, 0.3633, 0.8232], ["O", 0.3271, 0.1522, 0.9606], ["O", 0.0215, 0.3159, 0.8779], ["O", 0.8567, 0.3574, 0.7614], ["Zr", 0.0119, 0.329, 0.9351], ["O", 0.9317, 0.2686, 0.8076], ["N", 0.4974, 0.1282, 0.9032], ["Hf", 0.7249, 0.0878, 0.8147], ["O", 0.5031, 0.5275, 0.9613], ["N", 0.3134, 0.837, 0.9118], ["O", 0.5305, 0.8538, 0.7179], ["Zr", 0.4468, 0.9195, 0.8787], ["N", 0.1834, 0.8349, 0.6692], ["O", 0.9757, 0.3112, 0.7132], ["N", 0.2771, 0.8015, 0.7358], ["N", 0.0318, 0.0128, 0.6651], ["Hf", 0.1713, 0.677, 0.9351], ["O", 0.1593, 0.5134, 0.9117], ["Hf", 0.0346, 0.012, 0.8057], ["O", 0.8571, 0.0293, 0.7182], ["Zr", 0.9813, 0.6932, 0.6858], ["O", 0.2764, 0.0983, 0.7302], ["O", 0.4543, 0.5303, 0.8992], ["O", 0.036, 0.8862, 0.8406], ["O", 0.83, 0.3252, 0.9123], ["O", 0.3236, 0.6599, 0.9598], ["Hf", 0.19, 0.0183, 0.6883], ["O", 0.4018, 0.3236, 0.7793], ["Hf", 0.7763, 0.6849, 0.8108], ["O", 0.6941, 0.723, 0.8481], ["Hf", 0.2101, 0.0404, 0.861], ["N", 0.4854, 0.9616, 0.6667], ["O", 0.1449, 0.339, 0.659], ["Zr", 0.9318, 0.2167, 0.7535], ["N", 0.5638, 0.5804, 0.8005], ["Zr", 0.7277, 0.8969, 0.8747], ["O", 0.4988, 0.0162, 0.9596], ["O", 0.0446, 0.5853, 0.7826], ["Hf", 0.414, 0.034, 0.8141], ["Hf", 0.3359, 0.7882, 0.6908], ["O", 0.5842, 0.0854, 0.8475], ["O", 0.9886, 0.6324, 0.9086], ["Zr", 0.2049, 0.9215, 0.7567], ["Zr", 0.5103, 0.3309, 0.6879], ["O", 0.9667, 0.9636, 0.9586], ["O", 0.8994, 0.5297, 0.7148], ["N", 0.0264, 0.8356, 0.7228], ["N", 0.4979, 0.5012, 0.6681], ["Zr", 0.1068, 0.3337, 0.8376], ["O", 0.6928, 0.4541, 0.9015], ["N", 0.9974, 0.8038, 0.7816], ["O", 0.6736, 0.3169, 0.9601], ["N", 0.816, 0.6759, 0.6643], ["Zr", 0.1071, 0.7514, 0.8214], ["Zr", 0.8843, 0.8887, 0.7455], ["O", 0.8183, 0.8741, 0.7917], ["O", 0.152, 0.9893, 0.9047], ["O", 0.6799, 0.8545, 0.664], ["O", 0.5844, 0.3538, 0.7311], ["Zr", 0.6567, 0.0117, 0.6892], ["Hf", 0.92, 0.622, 0.7546], ["N", 0.7148, 0.6914, 0.7314], ["O", 0.8915, 0.6101, 0.8312], ["N", 0.1589, 0.1816, 0.8357]]}, "definitions": "The barrier for holes is the channel's valence edge less the insulator's, and that for electrons is the insulator's conduction edge less the channel's. By our own rule, the glass's valence edge passes over one filled level for every 20 anions, which in oxides usually puts it 0.2 to 0.7 eV under the highest, and with nitrogen can put it further. Its conduction edge passes over up to as many empty levels that are spread over fewer than ten atoms.", "run_times": ["r²SCAN and HSE06 on the channel's crystal (4 atoms): 11 s on 16 vCPUs (Intel Xeon).", "melt, quench and vibrations of the glass with PET-MAD, 6 runs (104 atoms): 1,977 to 2,547 s each on 4 vCPUs (AMD EPYC).", "r²SCAN relaxation of the glass in the DFT code, 6 runs (104 atoms): 116 to 1,051 s each on 16 vCPUs (AMD EPYC, Intel Xeon).", "levels of the glass in the DFT code, once with HSE06 and twice with dielectric-dependent PBE0, 6 runs (104 atoms): 361 to 613 s each on 16 vCPUs (AMD EPYC, Intel Xeon).", "melt and quench of the insulator on the channel with PET-MAD, 10 runs (285 atoms): 1,681 to 1,999 s each on 16 vCPUs (AMD EPYC).", "r²SCAN relaxation of the stack in the DFT code, 10 runs (375 atoms): 446 to 1,885 s each on 16 vCPUs (AMD EPYC, Intel Xeon)."]}